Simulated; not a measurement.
{"formula": "Tl2CaCoF6", "space_group": "R-3m", "property": "effective masses", "method": {"name": "r²SCAN+U without spin–orbit coupling or phonons, as the bare bands' conductivity masses, averaged over each edge's carriers at 300 K", "program": "The DFT code and BoltzTraP2 26.3.1"}, "notes": ["A carrier's mass is the harmonic mean over directions.", "The distance to the next band is the least at one k-point, among the states within 0.1 eV of the edge.", "A density-of-states mass is that of one band with both spins which would hold as many carriers.", "Spin–orbit coupling on its heavy atoms can change the masses markedly.", "The moments are held in their order, which a real crystal may have lost at 300 K. Another order, even of nearly the same energy, can halve or double a heavy mass.", "Values are capped at 50 mₑ. A heavier mass is only rough, and the interpolation's noise can make it far too light.", "These masses can depend strongly on the U, and with the same U two codes differed by a quarter in one of our tests. Real carriers in such a crystal may hop as small polarons, which are left out.", "Coordinates of k are in the reciprocal axes of the conventional cell.", "The remaining notes are on the crystal's structure and ground state.", "In our tests on five chlorides and bromides, the gap in r²SCAN with a U was up to 1.5 eV too narrow. We have tested no fluoride, whose gap may be several eV too narrow.", "With spin–orbit coupling a gap in r²SCAN+U is usually too narrow, so it needn't be nearer the real one than the gap without.", "r²SCAN+U can choose the wrong magnetic order, or give one to a crystal that really has none.", "With a U, an order of the d orbitals can distort a crystal far more than it really does."], "caution": "Some of these results are doubtful; see the notes after them.", "values": {"electron_mass_mₑ": 0.47, "electron_density_of_states_mass_mₑ": 0.76, "effective_density_of_conduction_states_at_300_K_per_cm3": 1.7e+19, "conduction_bottom_at": "zone-boundary point k = (0, 0.5, 1)", "distance_to_the_next_conduction_band_of_its_spin_eV": 0.41, "distance_to_the_conduction_bottom_of_the_other_spin_eV": 0.04, "hole_mass_mₑ": 28, "hole_masses_by_direction_mₑ": {"in the ab plane": 20, "along c": "over 50"}, "hole_density_of_states_mass_mₑ": 26, "effective_density_of_valence_states_at_300_K_per_cm3": 3.3e+21, "valence_top_at": "near k = (0.36, 0.36, 0)", "distance_to_the_next_valence_band_of_its_spin_eV": 0.0, "distance_to_the_valence_top_of_the_other_spin_eV": 0.91}, "structure": {"cell": {"a": 6.045, "c": 14.891}, "sites": [["Tl", "6c", 0, 0, 0.247], ["Ca", "3a", 0, 0, 0], ["Co", "3b", 0, 0, 0.5], ["F", "18h", 0.1611, 0.8389, 0.5781]], "relaxed_in": "r²SCAN+U (U = 2.3 eV on Co)", "starting_structure": "a calculated one from the Alexandria database"}, "ground_state": {"method": "r²SCAN+U", "program": "dft", "energy_above_hull_meV_per_atom": 11, "magnetic_order": "ferromagnetic", "kind_of_order_is_decided_in_this_method": false}, "notes_on_the_results": {"notes": ["The valence band comes within 0.02 eV of its top at the zone-boundary point k = (0, 0.5, 1) too.", "Holes, whose edge lies at a point near k = (0.36, 0.36, 0): 20.4 mₑ in the ab plane and 90 along c, with a harmonic mean of 27.5. Their band comes within 0.02 eV of that edge at the zone-boundary point k = (0, 0.5, 1), where the gap counts as direct. Their density-of-states mass, that of one band with both spins which would hold as many carriers as all their valleys do, is 26.1 mₑ. At the edge's own wavevector, the next band of its spin lies 0.02 eV lower. Among the states within 0.1 eV of the edge, that vertical distance falls to zero. The other spin's edge lies about 0.91 eV lower.", "The remaining notes are on the crystal's structure and ground state.", "The crystal's structure is within 0.1 Å of space group Fm-3m.", "The crystal's relaxation began in space group I4/mmm with 10 atoms in the primitive cell, and didn't keep that symmetry.", "The magnetic order is undecided, since the lowest states are too close to rank with confidence."], "on_the_method": {"known_error": "We have no test on magnets or on bands as narrow as its holes', whose masses depend strongly on the functional and the U, and whose real carriers often hop as small polarons."}}, "run_times": {"this_property": ["r²SCAN+U single point with band energies, 6 runs (10 atoms, 6×6×6 k-mesh, spin-polarised): from 14 s (bands at 1 k-point) to 61 s (bands at 320 k-points) on 16 vCPUs (Intel Xeon), summing to 2.8 min.", "BoltzTraP2, band interpolation and Boltzmann transport (10 atoms, 4 bands, 607 irreducible k-points): 13 s on 4 vCPUs (AMD EPYC).", "Together these used 46 vCPU-minutes."]}}